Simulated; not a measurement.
{"formula": "Mg5Au6Sn", "space_group": "Cmmm", "property": "Mössbauer parameters", "of": {"nucleus": "119Sn"}, "method": {"name": "r²SCAN", "program": "dft", "known_error": "In our tests its isomer shifts missed 27 measured ones by 0.12 mm/s on average, and its splittings were typically a quarter off, and too large for tin(II)."}, "notes": ["The parameters are for atoms at rest. Velocities are for the γ ray of 23.87 keV. The splitting has the sign of eQVzz, for the excited level's tabulated quadrupole moment Q of −132 mb (Stone, IAEA, INDC(NDS)-0833, 2021).", "The isomer shift is against CaSnO₃ or SnO₂, from the density at the nucleus by a straight line that is fitted to the measured shifts of 27 sites. How well it ranks similar crystals hasn't been tested.", "Spin–orbit coupling is left out, which can move the gradients at and beside Au and Sn. In our tests it moved some heavy elements' by next to nothing, and Bi's in Bi₂Se₃ by over half."], "structure": {"cell": {"a": 4.627, "b": 13.988, "c": 6.708}, "sites": [["Mg", "2a", 0, 0, 0], ["Mg", "4i", 0, 0.3328, 0], ["Mg", "4j", 0, 0.3349, 0.5], ["Au", "4l", 0, 0.5, 0.2314], ["Au", "8n", 0, 0.1736, 0.2462], ["Sn", "2d", 0, 0, 0.5]], "relaxed_in": "r²SCAN", "starting_structure": "a calculated one from the Alexandria database"}, "values": {"sites": {"Sn": {"isomer_shift_mm_per_s": 2.05, "quadrupole_splitting_mm_per_s": -0.21, "Vzz_1e21_V_per_m2": 2.32, "asymmetry": 0.8, "Vzz_axis": "along c"}}}, "ground_state": {"method": "r²SCAN", "program": "dft", "energy_above_hull_meV_per_atom": 36, "magnetic_order": "none"}, "notes_on_the_results": {"notes": ["At Sn, a coarser mesh of k-points changes the quadrupole splitting by 0.03 mm/s.", "By Löwdin's projections, Sn's valence shell holds 1.73 s and 3.47 p electrons, of which the p orbital along the axis of Vzz holds 1.12 electrons, and the two across it 1.18 each on average. These counts move charge from anions to cations, so they compare only between sites with like neighbours, and to about 0.03 electron. In our tests an imbalance of under 0.2 electron followed the gradient poorly. In a few test crystals an s electron was worth about +3.6 mm/s of shift, and a p electron −0.4."]}, "run_times": {"this_property": ["r²SCAN single point with electric field gradients, 2 runs (12 atoms): 19 s (432 k-points) and 33 s (900 k-points) on 16 vCPUs (Intel Xeon).", "r²SCAN single point (12 atoms, 432 k-points): 10 s on 16 vCPUs (AMD EPYC).", "Together these used 17 vCPU-minutes."]}}